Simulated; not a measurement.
{"formula": "Rb2TcI6", "space_group": "Fm-3m", "property": "refractive index and optical absorption", "method": {"name": "r²SCAN+rVV10 by independent particles, moved to HSE06's gap, without excitons, local fields, phonons or spin–orbit coupling", "program": "dft", "known_error": "We have no test on magnets, and in our tests on 54 other crystals with direct gaps over 1.2 eV, it missed the refractive index measured below the gap by 3% on average."}, "notes": ["In a magnet one shift for all transitions is crude, and those within an ion's own shell, which colour many such crystals, are missing. Its magnetic order, with its orbitals, has less symmetry than the given structure, and so adds to any difference between polarisations. Domains, or warmth, would average that part out. If p, d or f levels of I form a band edge, spin–orbit coupling mixes them, which can brighten a weak or forbidden transition, though not one that parity forbids.", "Spin–orbit coupling, which is left out, may change the gap and this spectrum.", "The onsets share the error of HSE06's gap. In our one test on a magnet of a 4d or 5d metal HSE06's gap was about 2 eV wider than the measured one, and in 44 magnetic insulators of 3d metals it missed by 0.7 eV on average.", "The remaining notes are on the crystal's structure and ground state.", "Without a U, the gap in r²SCAN+rVV10 of a compound with moments on an open d shell can be several times too narrow.", "With spin–orbit coupling a gap in r²SCAN+rVV10 is usually too narrow, so it needn't be nearer the real one than the gap without.", "r²SCAN+rVV10 can choose the wrong magnetic order, or give one to a crystal that really has none."], "caution": "Some of these results are doubtful; see the notes after them.", "structure": {"cell": {"a": 11.253}, "sites": [["Rb", "8c", 0.25, 0.25, 0.25], ["Tc", "4a", 0, 0, 0], ["I", "24e", 0.2432, 0, 0]], "relaxed_in": "r²SCAN+rVV10", "starting_structure": "a calculated one from the Materials Project"}, "values": {"refractive_index_at_long_wavelengths": 2.33, "electronic_permittivity": 5.41, "refractive_index_at_589_nm": 3.03, "abbe_number": null, "onset_of_direct_absorption_at_1_per_μm_eV": 2.05, "onset_above_band_gap_eV": 0.36, "onset_of_direct_absorption_at_10_per_μm_eV": 2.29, "direct_absorption_at_589_nm_per_μm": 2.9, "efficiency_of_an_ideal_solar_cell_0.5_μm_thick_by_direct_absorption_percent": 19.5}, "ground_state": {"method": "r²SCAN+rVV10", "program": "dft", "energy_above_hull_meV_per_atom": 0, "magnetic_order": "antiferromagnetic"}, "notes_on_the_results": {"notes": ["Every transition is moved up by 0.69 eV, which makes the least direct gap 1.69 eV, as in HSE06. That is also its band gap.", "The transition across r²SCAN+rVV10's least direct gap is forbidden or nearly so: its Kane energy 2|p|²/m is under 0.01 eV. The first transition at that point whose mean Kane energy is 1 eV or more lies 0.66 eV higher.", "Direct absorption that is under 1 per μm, but can still matter in a thick piece, begins at the least direct gap of 1.69 eV.", "The polarisations' onsets lie close together: their spread, from where one reaches 1 per μm to where all do, is 0.06 eV.", "Up to 9 eV, the mean ε₂, smoothed by 0.1 eV, has 6 peaks, of which the lowest in energy and the most prominent are 6.9 at 2.4 eV, 4.1 at 3.8 eV, 3.8 at 5.0 eV and 7.0 at 7.9 eV.", "Light of 589 nm lies above the direct gap, so the index there is the real part of a complex one, which we haven't tested and which can change fast with the wavelength. The mean index doesn't rise from 656 nm to 486, where it is 2.72 and 2.33, so it has no Abbe number.", "Sunlight (AM1.5G) offers 22.7 mA/cm² above the band gap of 1.69 eV, of which a film 500 nm thick on a mirror, with no reflection at its front, absorbs 15.3. With only the radiative loss of a perfect absorber with that gap, a film's efficiency would be 19.5%.", "The order of its spins splits polarisations that the given structure makes alike, so the spread of the onsets is unsure, and the birefringence may owe something to that order.", "The remaining notes are on the crystal's structure and ground state.", "In its magnetic order, a distortion strains the crystal by up to 0.2%, which is averaged out in the structure that is given.", "The ground state's band edges weren't searched for again with spin–orbit coupling, so its gap with that may be too wide."]}, "run_times": {"this_property": ["HSE06 single point with band energies (18 atoms, 18 k-points, bands at 4 k-points, spin-polarised): 62 s on 32 vCPUs (Intel Xeon).", "r²SCAN+rVV10 single point with independent-particle optics (18 atoms, 64 k-points, 264 bands, k·p interpolation between the k-points, spin-polarised): 81 s on 16 vCPUs (AMD EPYC).", "r²SCAN+rVV10 single point with independent-particle optics (18 atoms, 64 k-points, 1 k-point for the optics, 42 empty bands, spin-polarised): 35 s on 16 vCPUs (AMD EPYC).", "Together these used 64 vCPU-minutes."]}}